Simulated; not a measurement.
{"formula": "BaCr2(P2O7)2", "space_group": "P-1", "property": "surface energy and band edges", "of": {"face": "(0 1 -1)", "termination": "O (out of CrO), with Cr (out of CrO) at 0.37 Å and O at 0.63 Å beneath it as cut"}, "method": {"name": "r²SCAN+U (U = 1 eV on Cr) on a slab, with HSE06 for the band edges that are marked so", "program": "dft", "known_error": "Magnets with a gap are untested, and on ten faces of other crystals ionisation energies were on average 0.8 eV too low in r²SCAN and 0.4 eV off in HSE06, and up to 1.7 and 1.1 too low. No slab in those tests had a U."}, "notes": ["The slab was started in the crystal's magnetic order, and no other was tried at the face.", "The band edges are the crystal's own, and leave out the face's states in the gap.", "The moments are sizes, for each element's outermost atoms, however deep those lie. Each is within a sphere whose radius is about 0.4 of its atom's shortest bond, so a change in that bond at the face changes the value by that alone.", "The cut isn't flat, but goes round some atoms.", "The cut breaks 7.4 Ba–O (2.95 to 3.08 Å) and 7.4 Cr–O (1.98 to 2.01 Å) bonds per nm², for the two new faces together.", "With a U, the d or f electrons at a face may have several states, and no other was sought.", "The slab is bare and stoichiometric. A learned potential (PET-OMat) chose its cut and starting positions, from which r²SCAN+U relaxed it, with its middle held. A reconstruction may have been missed.", "The remaining notes are on the crystal's structure and ground state.", "In our tests on oxides, the gap in r²SCAN with a U missed measured ones by 0.5 eV on average, and was about as often too wide as too narrow.", "r²SCAN+U can choose the wrong magnetic order, or give one to a crystal that really has none."], "structure": {"cell": {"a": 6.151, "b": 6.2, "c": 7.812, "alpha": 96.53, "beta": 101.63, "gamma": 105.53}, "sites": [["Ba", "1a", 0, 0, 0], ["Cr", "2i", 0.3746, 0.6916, 0.2263], ["P", "2i", 0.181, 0.4619, 0.805], ["P", "2i", 0.4822, 0.2471, 0.3355], ["O", "2i", 0.0685, 0.684, 0.2703], ["O", "2i", 0.2138, 0.6395, 0.9675], ["O", "2i", 0.2574, 0.6019, 0.6559], ["O", "2i", 0.3156, 0.3649, 0.2386], ["O", "2i", 0.3297, 0.3028, 0.8398], ["O", "2i", 0.4314, 0.0193, 0.2155], ["O", "2i", 0.4664, 0.2329, 0.5226]], "relaxed_in": "r²SCAN+U (U = 1 eV on Cr)", "starting_structure": "a calculated one from the Materials Project", "slab": {"atoms": 168, "thickness_A": 20.4, "surface_cell": {"a": 6.15, "b": 17.67, "gamma": 89.0}}}, "values": {"surface_energy_J_per_m2": 0.88, "ionisation_energy_eV": 6.7, "electron_affinity_eV": 3.12, "ionisation_energy_hse06_eV": 7.66, "electron_affinity_hse06_eV": 2.5, "gap_at_face_eV": 2.24, "empty_surface_states_below_conduction_bottom_eV": 1.33, "tensile_surface_stress_averaged_over_directions_N_per_m": 0.6, "outer_atoms_move_out_from_slab_middle_A": {"O": -0.04}, "moment_within_spheres_of_topmost_atoms_μB": {"Cr": 2.3}, "their_moment_within_spheres_in_the_crystal_μB": {"Cr": 2.42}}, "ground_state": {"method": "r²SCAN+U", "program": "dft", "energy_above_hull_meV_per_atom": 0, "magnetic_order": "antiferromagnetic"}, "run_times": {"this_property": ["The learned potential PET-OMat, first guess at the structure, which DFT may not use (42 atoms): 11 s on 4 vCPUs (AMD EPYC).", "The learned potential PET-OMat, screening and relaxations of candidate slabs, 5 runs: from 10 s (at most 96 atoms) to 21 min (at most 200 atoms, 10 faces) on 16 vCPUs (AMD EPYC), summing to 39 min.", "r²SCAN+U relaxation in a fixed cell, 6 runs (spin-polarised, cell with vacuum): from 2.0 min (126 atoms, 3 k-points, 7 steps) to 5.2 min (126 atoms, 6 k-points, 8 steps) on 16 vCPUs (AMD EPYC), summing to 17 min.", "r²SCAN+U single point, 12 runs (spin-polarised): from 20 s (42 atoms, 4 k-points, cell with vacuum) to 5.1 min (168 atoms, 8 k-points, cell with vacuum) on 16 vCPUs (AMD EPYC), summing to 20 min.", "r²SCAN+U single point with band energies, 5 runs (spin-polarised): from 10 s (42 atoms, 9 k-points, bands at 1 k-point) to 9.6 min (168 atoms, 8 k-points, bands at 17 k-points, cell with vacuum) on 16 vCPUs (AMD EPYC), summing to 22 min.", "HSE06 single point with band energies (42 atoms, 9 k-points, bands at 1 k-point, spin-polarised): 52 s on 16 vCPUs (AMD EPYC).", "HSE06 single point (42 atoms, 4 k-points, spin-polarised, cell with vacuum): 17 min on 16 vCPUs (AMD EPYC).", "HSE06 single point, 2 runs (2 k-points, spin-polarised, cell with vacuum): 21 min (84 atoms) and 92 min (126 atoms) on 32 vCPUs.", "Together these used 92 vCPU-hours.", "These runs were for 3 cuts of its faces together."]}}